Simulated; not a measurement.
{"formula": "VFeCoZn", "space_group": "F-43m", "property": "altermagnetism and spin splitting", "method": {"name": "r²SCAN", "program": "dft", "known_error": "Its classing of a given order agreed with a second analysis for all 137 antiferromagnets in our tests, so it is as sure as the calculated order and structure."}, "notes": ["The remaining notes are on the crystal's structure and ground state.", "r²SCAN puts the magnetic metals Cr, Fe and Co too low in energy beside many of their compounds, so one that has been made can seem unstable, most of all where that element is among its competing phases.", "r²SCAN can give a metal moments that are too large, or that the real one lacks, and can choose the wrong order."], "caution": "The crystal's structure or ground state is in some doubt; see the notes after the results.", "values": {"is_altermagnet": false, "largest_spin_moment_within_a_sphere_μB": 2.24}, "structure": {"cell": {"a": 5.751}, "sites": [["V", "4a", 0, 0, 0], ["Fe", "4c", 0.25, 0.25, 0.25], ["Co", "4d", 0.75, 0.75, 0.75], ["Zn", "4b", 0.5, 0.5, 0.5]], "relaxed_in": "r²SCAN", "starting_structure": "a calculated one from the Open Quantum Materials Database"}, "ground_state": {"method": "r²SCAN", "program": "dft", "energy_above_hull_meV_per_atom": 110, "magnetic_order": "antiferromagnetic"}, "notes_on_the_results": {"notes": ["In the calculated order, spins are opposed in 1/3 of the Co–Fe pairs at 2.88 Å and in 2/3 of the Co–Co pairs at 4.07 Å. The real crystal's pattern can be another.", "It isn't an altermagnet, since a translation takes one spin's atoms to the other's, which makes the two spins' bands the same at every k-point. None of the orders that were searched is one.", "The remaining notes are on the crystal's structure and ground state.", "In its magnetic order, a distortion strains the crystal by up to 1.7%, which is averaged out in the structure that is given."]}}